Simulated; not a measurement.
{"formula": "Hf3Ir2Zn", "space_group": "P4/mmm", "property": "orbital make-up of the electronic states", "method": {"name": "r²SCAN, with Löwdin's projections of the states", "program": "our DFT code", "known_error": "In our tests on 61 crystals, our DFT code and VASP agreed within 0.05 eV on a centre and 1 point on a share nine times in ten, but another choice of orbitals often changes a share by 10 to 60% of itself, and typically moves a centre by 0.1 eV, or by 0.3 for an early metal's d and 0.7 for a metal's p."}, "notes": ["Our DFT code projects the states on free atoms' orbitals, made orthogonal by Löwdin's method, and our own script averages over energy, so counts and shares are approximate.", "A shell's centre is the mean energy of the middle 80% of its filled states, over all its element's atoms, and its marks are the means around their 10% and 90% points. Its count includes its share of the bonds, so a formally empty shell has one too.", "In our tests against measurement (in arXiv:1505.05245 and arXiv:2007.11150), r²SCAN put the d states of Zn and Cd 1.6 to 3.2 eV too high.", "Energies are from the Fermi level, and states are counted down to −12 eV, or −17 for Hf 5d and Zn 3d. A shell may have gaps between its marks, so its centre is a mean and needn't be a level. Weight in a distant band can pull a mark far out, and the centre too.", "Densities of states are of both spins, and are converged to about 5%, except beside narrow peaks and in dips. Those at the Fermi level are averaged over about 0.1 eV, so beside a steep edge they take in its tail.", "The rest of the states lies in shells that aren't named, such as most elements' outer s, or in no orbital, as between the atoms. Most metals' empty p shells aren't projected on, so their neighbours' counts and shares take in part of that weight.", "These states are calculated without spin–orbit coupling, which would split Hf 5d and Ir 5d."], "values": {"filled_shells": {"Hf 5d": {"electrons_per_atom": 3.1, "centre_eV": -3.22, "lower_mark_eV": -5.8, "upper_mark_eV": -0.7}, "Ir 5d": {"electrons_per_atom": 8.0, "centre_eV": -3.65, "lower_mark_eV": -5.2, "upper_mark_eV": -1.6}, "Zn 3d": {"electrons_per_atom": 9.9, "centre_eV": -7.72, "lower_mark_eV": -7.9, "upper_mark_eV": -7.5}}, "states_at_the_fermi_level_per_eV_per_atom": 0.56, "mean_states_per_eV_per_atom_in_ranges_from_the_fermi_level": {"−1.5 to 0 eV": 0.48, "−0.3 to 0 eV": 0.49, "0 to 0.3 eV": 0.62, "0 to 1.5 eV": 0.93}, "shares_at_the_fermi_level_percent": {"Hf 5d": 51, "Ir 5d": 32, "the rest": 17}, "states_at_the_fermi_level_per_eV_per_atom_of_its_element": {"Hf 5d": 0.57, "Ir 5d": 0.54, "Zn 3d": 0.012}}, "structure": {"cell": {"a": 3.339, "c": 9.418}, "sites": [["Hf", "1a", 0, 0, 0], ["Hf", "2g", 0, 0, 0.3287], ["Ir", "2h", 0.5, 0.5, 0.1672], ["Zn", "1d", 0.5, 0.5, 0.5]], "relaxed_in": "r²SCAN", "starting_structure": "a calculated one from the Alexandria database"}, "ground_state": {"method": "r²SCAN", "program": "our DFT code", "energy_above_hull_meV_per_atom": 84, "magnetic_order": "none"}, "notes_on_the_results": {"notes": ["Within 1.5 eV of the Fermi level the density of states, per eV and atom and averaged over about 0.1 eV, is highest (1.17) at +1.10 eV. Within 1.5 eV of the Fermi level it is lowest (0.40) at −1.25 eV."]}, "run_times": {"this_property": ["Our DFT code, r²SCAN single point with density of states (6 atoms, 484 k-points, 2,800-point k-mesh for the density of states): 65 s on 4 vCPUs (Intel Xeon)."]}}